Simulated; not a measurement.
{"formula": "TaV(PO4)3", "space_group": "R3c", "property": "surface energy and band edges", "of": {"face": "(1 1 -2 0)", "termination": "4 O, with P at 0.86 Å and P at 1.44 Å beneath it as cut"}, "method": {"name": "r²SCAN+U (U = 1 eV on V) on a slab", "program": "dft"}, "notes": ["The cut isn't flat, but goes round some atoms.", "The cut breaks 3.7 Ta–O (1.94 to 1.97 Å) and 3.7 V–O (1.90 to 1.93 Å) bonds per nm², for the two new faces together.", "In the slab, the orbitals that have a U started from the crystal's own filling. The free atoms were slightly shaken. The outer ions' other fillings weren't searched, and one may lie lower.", "The slab is bare and stoichiometric. A learned potential (PET-OMat) chose its cut and starting positions, from which r²SCAN+U relaxed it, with its middle held.", "The values leave out spin–orbit coupling.", "The remaining notes are on the crystal's structure and ground state.", "r²SCAN+U can choose the wrong magnetic order, or give one to a crystal that really has none.", "A U can give moments to a compound with one d electron that really has none, as it does the metal SrVO₃, and VO₂, whose ions really pair."], "caution": "Some of these results are doubtful; see the notes after them.", "values": {"surface_energy_J_per_m2": null, "ionisation_energy_eV": null, "electron_affinity_eV": null}, "structure": {"cell": {"a": 8.6, "c": 21.62}, "sites": [["Ta", "6a", 0, 0, -0.0014], ["V", "6a", 0, 0, 0.2181], ["P", "18b", 0.0561, 0.3777, 0.2775], ["O", "18b", 0.0201, 0.1931, 0.5531], ["O", "18b", 0.0357, 0.1933, 0.27], ["O", "18b", 0.1565, 0.4661, 0.6166], ["O", "18b", 0.1657, 0.467, 0.335]], "relaxed_in": "r²SCAN+U (U = 1 eV on V)", "starting_structure": "a guess, made by putting other elements into another crystal's structure, and relaxing or resizing it with learned potentials", "slab": {"atoms": 102, "thickness_A": 12.9, "surface_cell": {"a": 8.75, "b": 12.27, "gamma": 88.6}}}, "ground_state": {"method": "r²SCAN+U", "program": "dft", "energy_above_hull_meV_per_atom": 0, "magnetic_order": "ferromagnetic", "kind_of_order_is_decided_in_this_method": false}, "notes_on_the_results": {"notes": ["The slab, or the cell that it's set against, may not have kept the crystal's state of spins and orbitals, since the slab has under a quarter of that cell's gap. So its figures are unreliable, and none is given as a value.", "The remaining notes are on the crystal's structure and ground state.", "The magnetic order is undecided, since the lowest states are too close to rank with confidence.", "The gap depends on the order: in r²SCAN+U and on the same k-points, another state, with opposed spins and no net moment, has a gap that is 0.15 eV wider."], "on_the_method": {"known_error": "None applies, since it gives no value."}}, "run_times": {"this_property": ["The learned potential PET-OMat, first guess at the structure, which DFT may not use (34 atoms): 15 s on 4 vCPUs (AMD EPYC).", "The learned potential PET-OMat, screening and relaxations of candidate slabs, 7 runs: from 7 s (at most 96 atoms) to 23 min (at most 200 atoms, 10 faces) on 16 vCPUs, summing to 42 min.", "r²SCAN+U single point, 19 runs (spin-polarised): from 20 s (34 atoms, 36 k-points) to 45 min (102 atoms, 49 k-points, cell with vacuum) on 16 vCPUs, summing to 2.7 h.", "r²SCAN+U single point, 2 runs (spin-polarised, cell with vacuum): 40 min (170 atoms, 35 k-points) and 55 min (102 atoms, 49 k-points) on 32 vCPUs (Intel Xeon).", "r²SCAN+U relaxation in a fixed cell, 9 runs (spin-polarised): from 82 s (34 atoms, 36 k-points, 9 steps) to 12 min (102 atoms, 4 k-points, cell with vacuum, 14 steps) on 16 vCPUs, summing to 50 min.", "r²SCAN+U single point with band energies (102 atoms, 16 k-points, bands at 20 k-points, spin-polarised, cell with vacuum): 9.6 min on 16 vCPUs (Intel Xeon).", "r²SCAN+U single point with band energies (34 atoms, 16 k-points, bands at 1 k-point, spin-polarised): 32 s on 4 vCPUs (Intel Xeon).", "HSE06 single point (34 atoms, 16 k-points, spin-polarised): 31 s on 16 vCPUs (AMD EPYC).", "Together these used 122 vCPU-hours.", "These runs were for 5 cuts of its faces together."]}}